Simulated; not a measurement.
{"material": "amorphous Ta₄₄Ti₃₉Ge₁₇ oxide", "family": "optical oxide films and glasses", "design": {"base": "Ta", "second": "Ti", "second_percent": 39, "third": "Ge", "third_percent": 17, "fourth": null, "fourth_percent": 0}, "nominal_atomic_percent": {"Ge": 5.28, "O": 68.94, "Ta": 13.66, "Ti": 12.11}, "method": "One cell of this glass, which learned potentials quenched from the melt and DFT then relaxed. One cell's values scatter about the glass's. Springs kept the hot anions from pairing. So fast a quench leaves more disorder than a real glass has, and the composition may really crystallise or unmix. VASP then calculated the cells in r²SCAN+rVV10 at one k-point, without spin. A cell counts as relaxed if no force is over 0.15 eV/Å. A learned potential proposes how the ions follow a strain or a field, and directions in which it slides are pinned. That can leave one cell's modulus a fifth too high. The moduli are Voigt's averages, an upper bound. Neighbours are counted within 1.32 times the cation's usual distance to its three nearest anions, and their means are over the cations. The mean bond length averages each kind of bond's median. The formation energy is from the elements' crystals and molecules, whose runs had their own cutoff and k-meshes, with no correction. The electrons' responses are plain r²SCAN's. The spectrum is of independent electrons on a finer mesh, with the empty bands raised by HSE06's shift. Tauc's line is fitted where α is 30,000 to 200,000 per cm, and no gap is given where it ends well below the cells' lowest transitions. The index is at 633 nm, from ε∞ in a finite field, with that spectrum's dispersion.", "check_against_measurements": {"summary": "Against measurements on dense films and bulk glasses of oxides and oxynitrides, this method's mean error, and its root-mean-square error in a change, were: density 1% low and 5% (45 cases); Young's modulus 18% low and 21% (29 cases); index 1% high and 3% (34 cases); dielectric constant κ 3% low and 37% (76 cases); Tauc gap 13% low and 23% (31 cases, and 1 with no value). Over amorphous materials of all sorts, they were 1% high and 2% for 50 bond lengths, and 1% high and 13% for 53 coordination numbers. No formation energy or thermal conductivity was compared.", "properties": {"density": {"bar": "met", "least_change_taken_as_resolved": "12%"}, "Young's modulus": {"bar": "missed, with an error in a change of 21% (23% among films), against a bar of 11% and 64% for predicting no change", "least_change_taken_as_resolved": "26%"}, "refractive index": {"bar": "missed, with an error in a change of 4.1% among films, against a bar of 3.5% and 19% for predicting no change", "least_change_taken_as_resolved": "7%"}, "dielectric constant κ": {"bar": "missed, with an error in a change of 37% (45% among films), against a bar of 15% and 90% for predicting no change", "least_change_taken_as_resolved": "57%"}, "Tauc gap": {"bar": "missed, with an error in a change of 23%, against a bar of 9% and 39% for predicting no change", "least_change_taken_as_resolved": "26%"}, "mean bond length": {"bar": "missed, with an error in a change of 2.7% among films, against a bar of 2% and 22% for predicting no change", "least_change_taken_as_resolved": "4%"}, "mean coordination number": {"bar": "missed, with an error in a change of 13% (15% among films), against a bar of 10% and 69% for predicting no change", "least_change_taken_as_resolved": "17%"}}}, "atoms_in_the_cell": {"Ge": 6, "O": 71, "Ta": 14, "Ti": 12}, "density_g_per_cm3": 5.701, "youngs_modulus_gpa": 89.811, "mean_coordination": 5.438, "mean_bond_length_angstrom": 1.919, "formation_energy_ev_per_atom": -2.871, "bulk_modulus_gpa": 72.523, "shear_modulus_gpa": 34.714, "failures": [], "structure_from_the_learned_potential": {"cubic_cell_side_angstrom": 11.18, "positions_angstrom": {"Ge": [[5.243, 8.969, 3.059], [9.552, 7.45, 10.854], [2.855, 1.202, 1.204], [1.883, 2.303, 6.189], [7.686, 4.48, 2.906], [2.867, 8.712, 4.797]], "O": [[9.102, 4.04, 1.878], [9.616, 1.773, 9.734], [3.303, 0.265, 11.001], [9.028, 2.919, 7.617], [4.594, 5.055, 8.386], [0.178, 4.263, 8.923], [5.605, 10.888, 6.82], [2.591, 5.131, 10.17], [9.191, 10.501, 9.326], [1.134, 5.124, 1.252], [1.613, 7.54, 5.113], [11.006, 8.35, 10.388], [11.046, 8.946, 7.199], [7.151, 5.666, 1.557], [6.437, 3.106, 7.989], [9.274, 7.39, 6.429], [9.953, 0.094, 6.888], [7.909, 3.219, 4.304], [1.83, 2.199, 9.738], [4.367, 1.557, 8.763], [10.507, 5.669, 3.475], [9.108, 10.176, 2.138], [6.153, 10.175, 10.957], [5.484, 3.687, 10.82], [1.487, 10.409, 9.166], [7.103, 0.473, 8.969], [4.054, 10.172, 8.97], [3.71, 3.36, 3.388], [8.669, 7.827, 9.231], [4.398, 9.601, 1.673], [3.763, 8.113, 10.688], [9.97, 5.76, 10.927], [4.51, 7.482, 8.043], [6.161, 3.609, 2.431], [9.836, 7.265, 1.61], [4.065, 5.584, 1.698], [1.404, 0.51, 1.856], [6.199, 4.571, 5.877], [5.353, 1.716, 5.186], [4.081, 7.897, 3.811], [0.156, 2.678, 6.374], [1.86, 1.588, 4.591], [0.299, 5.554, 6.409], [5.475, 6.173, 10.485], [6.271, 7.486, 6.241], [6.507, 8.893, 8.583], [8.026, 9.526, 6.715], [7.892, 5.892, 3.976], [8.41, 1.553, 1.172], [8.272, 8.598, 0.285], [7.039, 5.893, 8.112], [11.047, 10.245, 4.667], [2.329, 10.081, 3.855], [7.531, 1.379, 6.548], [5.593, 10.095, 4.345], [3.396, 9.29, 6.346], [9.054, 4.81, 6.113], [6.802, 8.338, 2.616], [2.496, 2.948, 0.972], [1.869, 5.138, 3.788], [4.238, 1.087, 2.263], [2.539, 3.883, 6.242], [3.768, 6.139, 5.914], [8.437, 10.877, 4.626], [2.0, 7.397, 8.743], [9.315, 8.253, 4.173], [10.441, 1.251, 3.311], [10.885, 3.385, 0.312], [6.824, 0.97, 3.264], [7.926, 3.955, 10.229], [2.266, 1.028, 7.263]], "Ta": [[1.282, 3.806, 10.441], [0.761, 8.775, 8.826], [2.718, 4.498, 2.247], [5.258, 2.195, 3.392], [7.694, 7.61, 7.494], [9.075, 2.862, 11.149], [2.015, 5.691, 5.543], [9.708, 9.468, 5.855], [8.74, 0.64, 2.879], [0.963, 0.228, 3.705], [3.746, 6.606, 9.525], [7.646, 9.636, 9.911], [10.519, 4.072, 7.235], [8.877, 0.921, 8.112]], "Ti": [[8.587, 8.434, 2.414], [6.638, 0.103, 5.198], [2.768, 0.683, 8.992], [5.362, 5.922, 6.813], [9.422, 6.292, 4.765], [10.457, 5.386, 1.584], [7.601, 3.445, 6.106], [5.872, 1.296, 7.865], [6.203, 4.391, 9.284], [4.384, 9.802, 11.067], [5.658, 5.115, 0.794], [4.734, 9.339, 7.562]]}}, "structure_relaxed_by_dft": {"cubic_cell_side_angstrom": 11.087, "positions_angstrom": {"Ge": [[5.08, 8.911, 3.111], [9.495, 6.987, 10.784], [3.194, 1.298, 1.247], [1.662, 2.24, 6.17], [7.63, 4.583, 2.867], [2.7, 8.608, 4.824]], "O": [[9.078, 3.964, 2.024], [9.446, 1.986, 9.69], [3.57, 0.417, 10.875], [8.745, 3.07, 7.64], [4.396, 5.054, 8.234], [0.225, 4.125, 8.809], [5.603, 10.745, 6.718], [2.543, 5.112, 10.116], [8.857, 10.526, 9.492], [1.295, 5.045, 1.235], [1.337, 7.533, 5.073], [10.866, 8.023, 10.326], [10.974, 8.913, 7.282], [7.272, 5.867, 1.56], [6.23, 3.226, 7.662], [9.203, 7.425, 6.42], [9.682, 0.012, 7.014], [7.405, 3.321, 4.214], [1.825, 2.133, 9.777], [4.143, 1.64, 8.323], [10.719, 5.409, 3.62], [8.714, 9.713, 2.03], [6.169, 9.933, 10.927], [5.112, 3.645, 10.557], [1.513, 10.274, 9.36], [6.846, 0.872, 8.735], [4.043, 10.113, 8.917], [3.955, 3.473, 3.381], [8.582, 7.585, 9.146], [4.322, 9.591, 1.691], [3.72, 8.027, 10.68], [9.88, 5.269, 10.811], [4.546, 7.499, 8.077], [6.247, 3.642, 2.123], [9.933, 6.891, 1.591], [4.344, 5.621, 1.503], [1.734, 0.565, 1.824], [5.951, 4.75, 5.645], [5.288, 1.881, 5.334], [3.973, 7.797, 3.884], [10.998, 2.619, 6.264], [1.815, 1.634, 4.529], [0.055, 5.578, 6.276], [5.569, 6.095, 10.251], [6.07, 7.56, 6.133], [6.59, 8.919, 8.468], [7.798, 9.449, 6.279], [8.108, 6.047, 3.81], [8.368, 1.54, 1.09], [8.156, 8.008, 0.372], [6.891, 5.853, 7.861], [0.067, 10.218, 4.81], [2.386, 9.946, 3.751], [7.529, 1.428, 6.343], [5.587, 10.053, 4.312], [3.241, 9.229, 6.364], [8.846, 4.796, 5.974], [6.599, 8.139, 2.729], [2.705, 2.997, 0.977], [2.231, 5.396, 3.644], [4.569, 1.217, 2.311], [2.257, 3.868, 6.146], [3.438, 6.267, 6.06], [8.669, 10.727, 4.506], [2.015, 7.301, 8.637], [9.447, 8.088, 4.093], [10.435, 0.887, 2.928], [10.891, 3.218, 0.53], [6.951, 0.92, 3.386], [7.51, 4.034, 10.495], [1.899, 0.961, 7.286]], "Ta": [[1.261, 3.752, 10.449], [0.777, 8.667, 8.871], [3.017, 4.563, 2.17], [5.539, 2.342, 3.534], [7.549, 7.576, 7.363], [8.963, 3.032, 0.082], [1.842, 5.666, 5.428], [9.718, 9.49, 5.828], [8.665, 0.345, 2.628], [1.062, 0.222, 3.584], [3.676, 6.562, 9.479], [7.65, 9.259, 10.016], [10.319, 4.053, 7.194], [8.618, 1.061, 8.163]], "Ti": [[8.315, 7.791, 2.444], [6.889, 10.924, 5.223], [2.711, 0.682, 8.958], [5.174, 6.001, 6.677], [9.634, 6.317, 4.824], [10.595, 5.152, 1.775], [7.35, 3.594, 6.102], [5.632, 1.42, 7.385], [5.888, 4.331, 9.131], [4.36, 9.733, 10.988], [5.914, 5.031, 0.622], [4.676, 9.287, 7.477]]}}, "run_times": ["melt and quench on the learned potential PET-MAD-S 1.6 (with VASP's single points, to correct its pressure), 6 runs (100 to 103 atoms): 11,080 to 25,436 s each on 4 vCPUs (AMD EPYC).", "r²SCAN+rVV10 relaxation in VASP, 6 runs (100 to 103 atoms): 853 to 4,012 s each on 16 vCPUs (AMD EPYC).", "r²SCAN response to a field in VASP, 4 runs (100 to 103 atoms): 2,383 to 2,990 s each on 16 vCPUs (AMD EPYC).", "r²SCAN+rVV10 force constants in VASP, 4 runs (100 to 103 atoms): 1,261 to 1,901 s each on 16 vCPUs (AMD EPYC, Intel Xeon).", "r²SCAN+rVV10 elastic constants in VASP, 6 runs (100 to 103 atoms): 1,668 to 4,410 s each on 16 vCPUs (AMD EPYC, Intel Xeon).", "HSE06 levels in VASP, 4 runs (100 to 103 atoms): 227 to 670 s each on 16 vCPUs (AMD EPYC).", "r²SCAN optical spectrum in VASP, 4 runs (100 to 103 atoms): 886 to 990 s each on 16 vCPUs (AMD EPYC)."]}